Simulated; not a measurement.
{"formula": "ScZr5", "space_group": "P-62m", "property": "plasma frequency and Fermi velocity", "method": {"name": "r²SCAN", "program": "The DFT code and BoltzTraP2 26.3.1", "known_error": "In our tests on 28 metals, its plasma frequencies missed the measured ones by 13% in the median and were mostly too high, most of all in the magnets Fe and FeSn, at 1.7 and 2.6 times the measured."}, "notes": ["BoltzTraP2 interpolated the bands from 300 irreducible k-points. The sums over the Fermi surface are at 300 K, without spin–orbit coupling. The plasma frequency is Drude's, unscreened. All electrons are taken to have one mean free path λ, which isn't calculated. Correlations that make electrons heavier are left out."], "structure": {"cell": {"a": 5.64, "c": 5.13}, "sites": [["Sc", "1a", 0, 0, 0], ["Zr", "2c", "1/3", "2/3", 0], ["Zr", "3g", 0.3376, 0, 0.5]], "relaxed_in": "r²SCAN", "starting_structure": "a calculated one from the Open Quantum Materials Database"}, "values": {"plasma_frequency_eV": 3.1, "rms_fermi_velocity_1e5_m_per_s": 3.66, "resistivity_times_mean_free_path_1e-16_ohm_m2": 20.6, "lowest_plasma_frequency_eV": 2.78, "highest_plasma_frequency_eV": 3.25, "resistivity_times_mean_free_path_along_best_axis_1e-16_ohm_m2": 20.0, "resistivity_times_mean_free_path_along_worst_axis_1e-16_ohm_m2": 21.9}, "ground_state": {"method": "r²SCAN", "program": "dft", "energy_above_hull_meV_per_atom": 13, "magnetic_order": "none"}, "notes_on_the_results": {"notes": ["The plasma frequency is 3.25 eV in the ab plane and 2.78 along c, with a root mean square of 3.10. On their own k-mesh, these sums have 0.65 states per eV and atom at the Fermi level.", "The resistivity times λ is 20.0 × 10⁻¹⁶ Ω m² in the ab plane and 21.9 along c, with a harmonic mean of 20.6."]}, "run_times": {"this_property": ["r²SCAN single point with band energies, 2 runs (6 atoms, 392 k-points): 17 s (bands at 133 k-points) and 21 s (bands at 50 k-points) on 4 vCPUs (AMD EPYC).", "r²SCAN single point with band energies, 3 runs (6 atoms, 392 k-points): from 12 s (bands at 300 k-points) to 15 s (bands at 320 k-points) on 16 vCPUs (AMD EPYC), summing to 41 s.", "BoltzTraP2, band interpolation and Boltzmann transport, 3 runs (6 atoms, 8 bands): from 4 s (50 irreducible k-points) to 6 s (300 irreducible k-points) on 4 vCPUs (AMD EPYC), summing to 15 s.", "Together these used 14 vCPU-minutes."]}}